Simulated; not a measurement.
{"formula": "NaNpO2(AsO4)", "space_group": "P-1", "property": "refractive index and optical absorption", "method": {"name": "r²SCAN by independent particles, moved to HSE06's gap, without excitons, local fields, phonons or spin–orbit coupling", "program": "dft", "known_error": "We have no test on magnets, and in our tests on 54 other crystals with direct gaps over 1.2 eV, it missed the refractive index measured below the gap by 3% on average."}, "notes": ["Spin–orbit coupling, which is left out, splits a partly filled f shell, and may change the gap and this spectrum markedly.", "The onsets share the error of HSE06's gap. We have no test on such magnets, and in our tests on four magnetic dioxides of actinides HSE06 missed the measured gap by 0.3 eV on average.", "Coordinates of k are in the reciprocal axes of the conventional cell.", "The remaining notes are on the crystal's structure and ground state.", "A partly filled 5f shell has several states in r²SCAN, and a calculation can end in one that is up to 0.1 eV per atom above the lowest, with another gap and another ranking of the magnetic orders.", "The ground state's moments on neptunium are the spins alone, without the orbital moments that spin–orbit coupling brings. The real moments on neptunium, and their order, may be quite different, or they may vanish.", "r²SCAN puts the filled 5f levels of neptunium too high and the empty ones too low, so the real gap may be much wider than r²SCAN's, as it was by 1.5 to 2 eV in our tests of three dioxides.", "With spin–orbit coupling a gap in r²SCAN is usually too narrow, so it needn't be nearer the real one than the gap without.", "r²SCAN can choose the wrong magnetic order, or give one to a crystal that really has none."], "caution": "Some of these results are doubtful; see the notes after them.", "structure": {"cell": {"a": 5.378, "b": 5.721, "c": 9.569, "alpha": 92.74, "beta": 98.39, "gamma": 103.22}, "sites": [["Na", "2i", 0.0777, 0.4769, 0.7927], ["Np", "1a", 0, 0, 0], ["Np", "1h", 0.5, 0.5, 0.5], ["As", "2i", 0.4411, 0.0253, 0.7364], ["O", "2i", 0.1914, 0.4264, 0.392], ["O", "2i", 0.1797, 0.3071, 0.0195], ["O", "2i", 0.2573, 0.8978, 0.8549], ["O", "2i", 0.2448, 0.8881, 0.1859], ["O", "2i", 0.3436, 0.2664, 0.6761], ["O", "2i", 0.3942, 0.8083, 0.6042]], "relaxed_in": "r²SCAN", "starting_structure": "a guess, made by putting other elements into another crystal's structure, and relaxing or resizing it with learned potentials"}, "values": {"refractive_index_at_long_wavelengths": 1.72, "electronic_permittivity": 2.97, "refractive_index_at_589_nm": 1.75, "refractive_index_at_589_nm_by_polarisation": {"at 27° from c": 1.71, "at 33° from b": 1.75, "at 58° from b": 1.78}, "birefringence_at_long_wavelengths": 0.07, "birefringence_at_589_nm": 0.066, "abbe_number": 40, "onset_of_direct_absorption_at_1_per_μm_eV": 4.98, "onset_above_band_gap_eV": 1.26, "onset_of_direct_absorption_at_10_per_μm_eV": 5.42, "direct_absorption_at_589_nm_per_μm": 0, "efficiency_of_an_ideal_solar_cell_0.5_μm_thick_by_direct_absorption_percent": 0.0}, "ground_state": {"method": "r²SCAN", "program": "dft", "energy_above_hull_meV_per_atom": 0, "magnetic_order": "ferromagnetic", "kind_of_order_is_decided_in_this_method": false}, "notes_on_the_results": {"notes": ["Every transition is moved up by 2.44 eV, which makes the least direct gap 3.72 eV, as in HSE06. That is also its band gap.", "The transition across r²SCAN's least direct gap, at the zone-boundary point k = (0, 0.5, −0.5), is forbidden or nearly so: its Kane energy 2|p|²/m is under 0.01 eV. No transition at that point up to 3.0 eV higher has a mean Kane energy of 1 eV.", "Direct absorption that is under 1 per μm, but can still matter in a thick piece, begins at the least direct gap of 3.72 eV.", "Some polarisation reaches 1 per μm at 4.88 eV, and at 5.23 eV all of them do, a spread of 0.35 eV. The first polarisation lies at 41° from c and the last at 45° from b, 69° apart.", "Up to 11 eV, the mean ε₂, smoothed by 0.1 eV, has peaks of 2.0 at 5.9 eV and 3.6 at 9.8 eV.", "The shift exceeds the gap that it corrects, so the strength of the absorption near the edge is uncertain. Where that absorption is strong, the index is uncertain too, even at long wavelengths. In a magnet one shift for all transitions is crude, and those within an ion's own shell, which colour many such crystals, are missing. With Np, spin–orbit coupling could lower the edge by anything from almost nothing to about 1.2 eV, and no value from this spectrum is corrected for that. If p, d or f levels of Np form a band edge, spin–orbit coupling mixes them, which can brighten a weak or forbidden transition, though not one that parity forbids, and can shrink the spread between polarisations. r²SCAN misplaces the f levels of Np, so the transitions from or to them are unreliable.", "The remaining notes are on the crystal's structure and ground state.", "The magnetic order is undecided, since the lowest states are too close to rank with confidence.", "The gap depends on the order: in r²SCAN and on the same k-points, another state, with opposed spins and no net moment, has a gap that is 0.10 eV wider."]}, "run_times": {"this_property": ["HSE06 single point with band energies, 2 runs (18 atoms, 24 k-points, bands at 5 k-points, spin-polarised): 7.6 to 8.8 min each on 16 vCPUs (Intel Xeon).", "PBEsol+U single point, 2 runs (18 atoms, 12 k-points, spin-polarised): 23 to 72 s each on 4 vCPUs (Intel Xeon).", "PBEsol+U single point (18 atoms, 12 k-points, spin-polarised): 25 s on 16 vCPUs (Intel Xeon).", "PBEsol+U search for the lowest filling of the orbitals (18 atoms, 12 k-points, spin-polarised, light settings): 3.8 min on 4 vCPUs (Intel Xeon).", "r²SCAN single point with independent-particle optics, 2 runs (18 atoms, 168 k-points, spin-polarised): 3.0 min (1 k-point for the optics, 48 empty bands) and 15 min (83 empty bands, k·p interpolation between the k-points) on 16 vCPUs (Intel Xeon).", "Together these used 9.5 vCPU-hours."]}}